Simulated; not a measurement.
{"formula": "C4H4CoN2O6V2", "space_group": "C2/c", "property": "band gap", "method": {"name": "HSE06, without phonons or spin–orbit coupling", "program": "dft", "known_error": "In our tests on 44 magnetic insulators of 3d metals, HSE06 missed the measured gap, mostly an edge of absorption, by 0.7 eV on average, and was usually too wide."}, "notes": ["Excitations within a partly filled d shell can absorb light far below this gap.", "Coordinates of k are in the reciprocal axes of the conventional cell.", "The remaining notes are on the crystal's structure and ground state.", "r²SCAN+rVV10 can choose the wrong magnetic order, or give one to a crystal that really has none."], "caution": "The crystal's structure or ground state is in some doubt; see the notes after the results.", "structure": {"cell": {"a": 12.778, "b": 9.746, "c": 6.988, "beta": 111.73}, "sites": [["Co", "4c", 0.25, 0.25, 0], ["V", "8f", 0.1062, 0.0239, 0.1927], ["C", "4e", 0, 0.415, 0.25], ["C", "4e", 0, 0.6876, 0.25], ["C", "8f", 0.0992, 0.4884, 0.3387], ["O", "8f", 0.0598, 0.0465, 0.4223], ["O", "8f", 0.1728, 0.1649, 0.1788], ["O", "8f", 0.1987, 0.0991, 0.8077], ["N", "8f", 0.0992, 0.3739, 0.839], ["H", "4e", 0, 0.304, 0.25], ["H", "4e", 0, 0.7985, 0.25], ["H", "8f", 0.1798, 0.4377, 0.4106]], "relaxed_in": "r²SCAN+rVV10", "starting_structure": "a measured one from the Crystallography Open Database"}, "values": {"band_gap_eV": 2.98, "gap_type": "indirect, but nearly direct", "valence_top_at": "Γ", "conduction_bottom_at": "zone-boundary point k = (0.5, 0.5, 0)", "least_direct_gap_eV": 3.0, "least_direct_gap_at": "zone-boundary point k = (0.5, 0.5, 0)"}, "ground_state": {"method": "r²SCAN+rVV10", "program": "dft", "energy_above_hull_meV_per_atom": 150, "band_gap_eV": 1.26, "magnetic_order": "antiferromagnetic"}, "notes_on_the_results": {"notes": ["The remaining notes are on the crystal's structure and ground state.", "Learned potentials relaxed some other structures of this formula and put them higher, and DFT didn't calculate them, so one may still be lower."]}, "run_times": {"this_property": ["HSE06 single point with band energies (38 atoms, 3×3×3 k-mesh, bands at 8 k-points, spin-polarised): 4.4 min on 16 vCPUs (AMD EPYC)."]}}